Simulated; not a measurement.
{"formula": "BaCaGa4", "space_group": "Immm", "property": "electric field gradients and quadrupole couplings", "method": {"name": "r²SCAN", "program": "dft", "known_error": "In our tests on 74 crystals, 83 quadrupole couplings of various elements lay typically 10% from the measured ones, and within 25% four times in five, though small ones can be far off."}, "notes": ["The gradients are for atoms at rest. Vzz is the tensor's principal value of largest size. A coupling is the size of eQVzz/h, for the isotope's tabulated quadrupole moment Q (Stone, IAEA, INDC(NDS)-0833, 2021)."], "caution": "Some of these results are doubtful; see the notes after them.", "structure": {"cell": {"a": 4.314, "b": 7.507, "c": 9.692}, "sites": [["Ba", "2a", 0, 0, 0], ["Ca", "2c", 0.5, 0.5, 0], ["Ga", "8l", 0, 0.3342, 0.247]], "relaxed_in": "r²SCAN", "starting_structure": "a calculated one from the Alexandria database"}, "values": {"sites": {"Ba": {"Vzz_1e21_V_per_m2": 3.77, "asymmetry": 0.96, "isotope": "137Ba", "quadrupole_coupling_size_MHz": 21.5, "highest_NQR_line_MHz": 12.3}, "Ca": {"Vzz_1e21_V_per_m2": 0.28, "asymmetry": 0.34, "isotope": "43Ca", "quadrupole_coupling_size_MHz": 0.273, "highest_NQR_line_MHz": 0.058}, "Ga": {"Vzz_1e21_V_per_m2": 4.59, "asymmetry": 0.17, "Vzz_axis": "at 76° to its shortest bond (to Ga)", "isotope": "69Ga", "quadrupole_coupling_size_MHz": 19.0, "highest_NQR_line_MHz": 9.54}}}, "ground_state": {"method": "r²SCAN", "program": "dft", "energy_above_hull_meV_per_atom": 47, "magnetic_order": "none"}, "notes_on_the_results": {"notes": ["By Löwdin's projections, Ga's p orbital along the axis of Vzz holds 0.81 electrons, and the two across it 0.76 each on average. These counts move charge from anions to cations, so they compare only between sites with like neighbours, and to about 0.03 electron. In our tests an imbalance of under 0.2 electron followed the gradient poorly.", "At Ba and Ca, a coarser mesh of k-points may change the gradient by up to a quarter, or by 0.04 × 10²¹ V/m² where it is small.", "Where the asymmetry is near 1, Vzz's sign and axis say little."]}, "run_times": {"this_property": ["r²SCAN single point with electric field gradients (6 atoms, 2,700 k-points): 16 s on 16 vCPUs (AMD EPYC).", "r²SCAN single point with electric field gradients (6 atoms, 1,215 k-points): 28 s on 4 vCPUs (AMD EPYC).", "r²SCAN single point (6 atoms, 576 k-points): 24 s on 4 vCPUs (AMD EPYC).", "Together these used 7.7 vCPU-minutes."]}}